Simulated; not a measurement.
{"formula": "Sr5Pb3F", "space_group": "I4/mcm", "property": "Bader charges", "method": {"name": "r²SCAN, with Bader's analysis of the density", "program": "our DFT code", "known_error": "In our tests on over 100 crystals, our DFT code's and VASP's mean charges of an element differed by 0.01 e in the median, and by about 0.3 e at most, in perchlorates, where our DFT code's match a calculation with all the electrons."}, "notes": ["Sites are numbered by element in the order of the structure's list, and are given only where an element's atoms differ by 0.05 e or more.", "A Bader charge is not an oxidation state: in a salt it's usually smaller, and in an alloy it also counts how the atoms share the space.", "Our own script averages the atoms' charges, and gives any maximum of the density on a bond between two like atoms of a non-metal or metalloid to those atoms.", "Electrons between the atoms, as in an electride, count as an atom's unless the density has a maximum there.", "The values leave out spin–orbit coupling."], "caution": "The crystal's structure or ground state is in some doubt; see the notes after the results.", "values": {"mean_charges_e": {"Sr": 1.35, "Pb": -1.95, "F": -0.92}, "charges_of_unlike_sites_e": {"Sr1": 1.29, "Sr2": 1.37, "Pb1": -2.37, "Pb2": -1.73}, "mean_basin_volumes_Å3": {"Sr": 22.7, "Pb": 57.9, "F": 16.7}}, "structure": {"cell": {"a": 8.686, "c": 16.122}, "sites": [["Sr", "4c", 0, 0, 0], ["Sr", "16l", 0.1594, 0.6594, 0.1524], ["Pb", "4a", 0, 0, 0.25], ["Pb", "8h", 0.374, 0.874, 0], ["F", "4b", 0, 0.5, 0.25]], "relaxed_in": "r²SCAN", "starting_structure": "a calculated one from the Materials Project"}, "ground_state": {"method": "r²SCAN", "program": "our DFT code", "energy_above_hull_meV_per_atom": 0, "magnetic_order": "ferromagnetic", "kind_of_order_is_decided_in_this_method": false}, "notes_on_the_results": {"notes": ["The remaining notes are on the crystal's structure and ground state.", "The magnetic order is undecided, since a rougher run with opposed spins, which are slight within the atomic spheres, ended near or below parallel spins and wasn't followed up. DFT often gives a metal weak moments that the real one lacks, so this one's may not be real.", "The moments vanish in a run with spin–orbit coupling, so the magnetic order that is given may exist only without it."]}, "run_times": {"this_property": ["Our DFT code, r²SCAN single point with Bader charges (18 atoms, 147 k-points, spin-polarised): 60 s on 16 vCPUs (AMD EPYC)."]}}